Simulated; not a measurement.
{"formula": "LiU3O8", "space_group": "Amm2", "property": "phonon spectrum", "method": {"name": "harmonic phonons by finite displacements in r²SCAN+U", "program": "The DFT code for the forces and phonopy 4.13 for the interpolation, with our own scripts for the force constants and sums", "known_error": "In our tests of r²SCAN on magnetic insulators, mostly with a U, the highest optical frequency at Γ, without any longitudinal shift, was typically 1% from the measured one and at worst 35% (17 crystals), and the entropy, which lacks the spins' part, up to 22% too low (4)."}, "notes": ["The force constants are from frozen waves at 6 distinct wavevectors, on a superlattice that is at least 8 Å across.", "The LO–TO splitting is from Born charges and ε∞ found by perturbation theory with PBEsol+U, on the crystal as relaxed in PBEsol+U, with a U of 4 eV on uranium, so the longitudinal modes and the highest frequency are less sure than the rest.", "The optical frequencies at Γ are without the shift of the longitudinal modes.", "On a superlattice under 10 Å across the displacements may be off by 5% or more, since it has few of the long waves on which they rest.", "The sums over the modes are given whether or not the crystal survives to each temperature, and leave out anharmonicity, thermal expansion and the spins' part.", "An instability between the calculated wavevectors could be missed, as could a weak one to a uniform strain.", "The Debye temperature is that of a Debye spectrum with the same mean frequency, and can lie far from the usual one, which rests on the sound waves.", "The dispersion's lines are in the reciprocal axes of the conventional cell, and run from Γ up to the wave that doubles the primitive cell. A point with * is interpolated, which is least sure for the lowest branches, and can make a real mode imaginary. At ζ = 0 the longitudinal modes have their shift for that direction. On a superlattice under 10 Å across, a low mode with * can be off by half or more, as one was in our test of HfVGe.", "Wavevectors q are in the reciprocal axes of the conventional cell. After ≡ comes the shortest equivalent one.", "The vibrations are calculated without spin–orbit coupling, which can shift them with such heavy atoms.", "The remaining notes are on the crystal's structure and ground state.", "The ground state's moments on uranium are the spins alone, without the orbital moments that spin–orbit coupling brings. The real moments on uranium, and their order, may be quite different, or they may vanish.", "In our tests on UO₂, CeO₂ and CeF₃, the gap in r²SCAN+U was about 1 to 3 eV too narrow (against the measured gaps in Chen and Kaltsoyannis, J. Phys. Chem. C 126, 11426, 2022; Lukens et al., Chemical Science, 2023; and Itoh et al., Journal of Luminescence, 2009).", "With spin–orbit coupling a gap in r²SCAN+U is usually too narrow, so it needn't be nearer the real one than the gap without.", "r²SCAN+U can choose the wrong magnetic order, or give one to a crystal that really has none."], "structure": {"cell": {"a": 4.208, "b": 11.951, "c": 6.843}, "sites": [["Li", "2a", 0, 0, 0], ["U", "2b", 0.5, 0, 0.3531], ["U", "4e", 0.5, 0.1786, 0.8751], ["O", "2a", 0, 0, 0.3031], ["O", "2b", 0.5, 0, 0.961], ["O", "4d", 0, 0.1587, 0.888], ["O", "4e", 0.5, 0.1261, 0.5761], ["O", "4e", 0.5, 0.1673, 0.2026]], "relaxed_in": "r²SCAN+U (U = 1 eV on uranium)", "starting_structure": "a calculated one from the Materials Project"}, "values": {"has_imaginary_modes": false, "highest_frequency_cm-1": 796, "optical_frequencies_at_gamma_cm-1": [85, 87, 97, 116, 141, 170, 170, 209, 214, 219, 230, 236, 240, 248, 256, 262, 275, 285, 304, 312, 367, 367, 371, 375, 395, 430, 458, 467, 480, 481, 482, 712, 717], "highest_longitudinal_frequency_at_gamma_cm-1": 784, "frequencies_at_zone_boundary_cm-1": {"q = (0, 0, 1) ≡ (0, 1, 0)": [43, 69, 72, 73, 79, 91, 127, 135, 173, 174, 220, 223, 223, 230, 239, 246, 252, 267, 267, 272, 288, 311, 322, 340, 367, 378, 386, 430, 433, 458, 480, 482, 530, 635, 710, 731], "q = (0, 1/2, 1/2)": [47, 64, 68, 77, 83, 88, 131, 141, 157, 185, 196, 226, 230, 239, 241, 248, 249, 259, 272, 273, 286, 302, 319, 345, 367, 379, 393, 429, 442, 458, 480, 493, 516, 617, 704, 749], "q = (1/2, 0, 0)": [56, 62, 90, 118, 121, 125, 148, 148, 153, 184, 186, 189, 191, 215, 231, 246, 266, 288, 290, 311, 325, 330, 340, 345, 361, 377, 382, 395, 402, 416, 454, 472, 480, 767, 768, 787], "q = (1/2, 0, 1) ≡ (1/2, 1, 0)": [76, 96, 110, 111, 111, 132, 140, 146, 153, 173, 182, 206, 217, 236, 244, 247, 262, 264, 266, 280, 306, 309, 314, 334, 340, 368, 400, 406, 423, 430, 450, 486, 519, 738, 767, 785], "q = (1/2, 1/2, 1/2)": [82, 91, 100, 111, 114, 137, 150, 151, 170, 174, 183, 204, 214, 225, 227, 246, 249, 257, 278, 281, 294, 313, 331, 334, 342, 373, 388, 404, 419, 426, 471, 493, 512, 722, 768, 795]}, "dispersion_cm-1": {"(ζ, 0, 0)": {"ζ = 0": [0, 0, 0, 85, 87, 97, 116, 141, 170, 170, 209, 214, 219, 230, 236, 240, 249, 256, 262, 285, 304, 309, 312, 367, 371, 375, 382, 395, 437, 458, 467, 481, 482, 712, 717, 784], "ζ = 1/4*": [36, 42, 104, 107, 122, 127, 143, 152, 159, 163, 174, 196, 212, 217, 226, 241, 253, 275, 276, 293, 313, 316, 360, 362, 367, 373, 387, 400, 406, 418, 462, 477, 480, 742, 744, 785], "ζ = 1/2": [56, 62, 90, 118, 121, 125, 148, 148, 153, 184, 186, 189, 191, 215, 231, 246, 266, 288, 290, 311, 325, 330, 340, 345, 361, 377, 382, 395, 402, 416, 454, 472, 480, 767, 768, 787]}, "(0, ζ, 0)": {"ζ = 0": [0, 0, 0, 85, 87, 110, 116, 141, 169, 170, 209, 219, 230, 235, 236, 248, 253, 262, 275, 275, 287, 304, 312, 367, 371, 375, 384, 430, 458, 464, 478, 480, 482, 623, 717, 740], "ζ = 1/2*": [27, 38, 72, 81, 82, 105, 107, 142, 170, 171, 216, 224, 225, 232, 239, 249, 250, 263, 274, 274, 285, 308, 318, 356, 367, 373, 385, 430, 452, 458, 474, 480, 508, 629, 714, 737], "ζ = 1": [43, 69, 72, 73, 79, 91, 127, 135, 173, 174, 220, 223, 223, 230, 239, 246, 252, 267, 267, 272, 288, 311, 322, 340, 367, 378, 386, 430, 433, 458, 480, 482, 530, 635, 710, 731]}, "(0, 0, ζ)": {"ζ = 0": [0, 0, 0, 85, 87, 97, 118, 142, 169, 170, 209, 214, 230, 235, 240, 248, 254, 256, 262, 275, 285, 305, 319, 367, 367, 374, 395, 430, 458, 467, 478, 480, 481, 604, 712, 764], "ζ = 1/2*": [46, 57, 70, 76, 80, 91, 134, 147, 150, 189, 191, 224, 230, 240, 244, 245, 249, 255, 273, 274, 286, 302, 322, 331, 367, 381, 391, 429, 458, 468, 480, 480, 514, 619, 708, 745], "ζ = 1": [43, 69, 72, 73, 79, 91, 127, 135, 173, 174, 220, 223, 223, 230, 239, 246, 252, 267, 267, 272, 288, 311, 322, 340, 367, 378, 386, 430, 433, 458, 480, 482, 530, 635, 710, 731]}}, "density_of_states": {"bin_width_cm-1": 40, "percent_of_modes": [0, 5, 10, 9, 8, 10, 12, 7, 7, 8, 6, 4, 5, 0, 0, 0, 1, 2, 3, 3]}, "mean_frequency_cm-1": 303, "mean_frequency_by_element_cm-1": {"Li": 375, "U": 148, "O": 352}, "debye_temperature_of_the_mean_frequency_K": 581, "widest_gap_cm-1": 74, "branch_groups": [{"branches": 33, "range_cm-1": [0, 530], "kinetic_energy_percent": {"O": 64, "U": 27}}, {"branches": 3, "range_cm-1": [604, 796], "kinetic_energy_percent": {"O": 97}}], "zero_point_energy_meV_per_atom": 56.4, "vibrational_free_energy_meV_per_atom": {"50 K": 56, "100 K": 54, "200 K": 43, "298 K": 24, "600 K": -74, "1000 K": -259}, "vibrational_entropy_J_per_K_mol_atoms": {"50 K": 1.6, "100 K": 5.9, "200 K": 15.1, "298 K": 22.6, "600 K": 38.2, "1000 K": 50.5}, "isochoric_heat_capacity_J_per_K_mol_atoms": {"50 K": 3.5, "100 K": 9.4, "200 K": 17.1, "298 K": 20.4, "600 K": 23.6, "1000 K": 24.4}, "isochoric_specific_heat_at_298_K_J_per_g_K": 0.289, "mean_on_site_force_constant_N_per_m": {"Li": 60, "U": 415, "O": 147}, "rms_displacement_along_one_axis_at_298_K_Å": {"Li": 0.112, "U": 0.06, "O": 0.098}, "rms_displacement_along_one_axis_at_0_K_Å": {"Li": 0.083, "U": 0.025, "O": 0.063}, "rms_displacement_by_axis_at_298_K_Å": {"Li": {"a": 0.106, "b": 0.106, "c": 0.122}, "U": {"a": 0.054, "b": 0.062, "c": 0.062}, "O": {"a": 0.103, "b": 0.096, "c": 0.095}}}, "ground_state": {"method": "r²SCAN+U", "program": "dft", "energy_above_hull_meV_per_atom": 2, "magnetic_order": "antiferromagnetic"}, "notes_on_the_results": {"notes": ["The zone's boundary is listed only where a wave doubles the cell. The softest mode there has 87% of its kinetic energy on U and 12% on O, and moves the atoms mostly along a.", "The forces are those of its calculated antiferromagnetic order at 0 K."]}, "run_times": {"this_property": ["r²SCAN+U single point, 103 runs (spin-polarised): from 1.8 min (24 atoms, 96 k-points) to 16 min (48 atoms, 48 k-points) on 16 vCPUs, summing to 9.3 h.", "PBEsol+U single point, 4 runs (24 atoms, spin-polarised): from 62 s (3×3×3 k-mesh, light settings) to 93 s (36 k-points) on 4 vCPUs (Intel Xeon), summing to 4.8 min.", "PBEsol+U single point (24 atoms, 144 k-points, spin-polarised): 38 s on 16 vCPUs (AMD EPYC).", "PBEsol+U search for the lowest filling of the orbitals, 2 runs (24 atoms, 12 k-points, spin-polarised, light settings): 39 s to 2.1 min each on 4 vCPUs (Intel Xeon).", "PBEsol+U relaxation (24 atoms, 36 k-points, spin-polarised, 8 steps): 1.9 min on 16 vCPUs (Intel Xeon).", "PBEsol+U single point with band energies, 2 runs (24 atoms, 144 k-points, spin-polarised): 30 s (bands at 15 k-points) and 1.8 min (bands at 53 k-points) on 16 vCPUs.", "PBEsol+U DFPT permittivity and Born charges with their ground state (24 atoms, 48 k-points, 4×4×4 k-mesh for the field's response in a reduced basis, spin-polarised): 4.1 min on 16 vCPUs (AMD EPYC).", "phonopy, phonon spectrum and thermal properties from given force constants (12 atoms): 3 s on 4 vCPUs (AMD EPYC).", "phonopy, phonon density of states from given force constants (12 atoms): 2 s on 4 vCPUs (AMD EPYC).", "phonopy, phonon dispersion from given force constants (12 atoms): 2 s on 4 vCPUs (AMD EPYC).", "Together these used 152 vCPU-hours."]}}